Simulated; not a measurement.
{"formula": "TiO2", "space_group": "P4_2/mnm", "property": "the elastic constants, and the bulk, shear and Young's moduli", "method": {"name": "small strains, starting from the crystal as relaxed in MS2", "program": "VASP 6.6.1", "run_in": "MS2", "as_run": ["VASP strained the relaxed crystal, in MS2."], "in_general": "The cell is strained slightly along each independent direction, its atoms are relaxed, and the elastic constants are read from the stresses, in the ground state's own method and magnetic order. The moduli are Hill's means for a dense polycrystal at 0 K. They say how a perfect crystal gives at first, and nothing of when it yields or breaks. Our DFT code, VASP or ABINIT gives the forces and stresses, and our own scripts fit the constants to them. Outside our DFT code they also relax the atoms, and they correct VASP's stress for its cutoff."}, "notes": ["VASP strained the relaxed crystal, in MS2."], "structure": {"cell": {"a": 4.6, "c": 2.954}, "sites": [["Ti", "2a", 0, 0, 0], ["O", "4f", 0.3048, 0.3048, 0]], "relaxed_in": "MS2", "starting_structure": "a measured one from the Crystallography Open Database"}, "values": {"bulk_modulus_in_GPa": 230, "shear_modulus_in_GPa": 118, "Young's_modulus_in_GPa": 303}, "notes_on_the_results": {"notes": ["Elastic constants in GPa (atoms relaxed under strains of about 1%, x along a and y in the plane of a and b): C₁₁ = 287, C₁₂ = 192, C₁₃ = 163, C₃₃ = 507, C₄₄ = 125, C₆₆ = 233.", "A polycrystal, by Hill's mean: bulk modulus 230 GPa, shear modulus 118 GPa, Young's modulus 303 GPa, Poisson's ratio 0.28."]}, "run_times": {"this_calculation": ["The learned potential PET-OMat, finite-difference Hessian to precondition DFT's relaxation, 5 runs (6 atoms): 10 to 11 s each on 4 vCPUs (AMD EPYC), summing to 51 s.", "VASP, MS2 relaxation in a fixed cell for the elastic constants, 2 runs (6 atoms, 300 k-points, 4 steps): 90 s to 2.4 min each on 16 vCPUs (AMD EPYC).", "VASP, MS2 relaxation in a fixed cell for the elastic constants, 3 runs (6 atoms, 300 k-points, 2 steps): 79 s to 2.4 min each on 4 vCPUs (AMD EPYC), summing to 6.0 min.", "Together these used 90 vCPU-minutes."]}}